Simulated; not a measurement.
{"formula": "Pr2O3", "space_group": "P-3m1", "property": "relaxed structure and ground state", "method": {"name": "r²SCAN+D3", "program": "our DFT code", "in_general": "The crystal is relaxed with density functional theory in our DFT code, a plane-wave PAW code, using r²SCAN+D3, with spin. That is r²SCAN, a meta-GGA functional, with the D3(BJ) correction for dispersion forces. DFT starts from a learned potential's guess (PET-MAD or PET-OMat) where that lies near the starting structure, and from the starting structure too where the guess goes far. A few collinear magnetic orders are tried wherever a moment survives, and the relaxation keeps the starting symmetry unless such an order lowers it. All this is at 0 K, for perfectly ordered crystals, without zero-point energy, spin–orbit coupling or a Hubbard U. D3 adds an attraction between pairs of atoms, whose strength goes by their elements and their numbers of neighbours. It is used with Becke–Johnson damping and without its three-body term. D4 has one, but its pair terms differ too, since they depend on charges and have other fitted numbers. In the binding between layers, chains or molecules, that difference outweighed the triples in about half of 38 crystals that we compared. For some elements the pairs' strength can change abruptly with the number of neighbours, which put steps of up to 75 meV per atom in the energies of their measured crystals as we scaled the cells. Such steps turned up with Cr, Mn, Fe, Co, Ni, Ge, Mo, Tc, Ru, Pd, In, Sn, W, Re, Tl and Pb, though seldom with some of them.", "caveats": ["Holding 4f in the core leaves false steps in formation energy. Beyond La's own error against measurement, our sesquioxides in plain r²SCAN are bound too weakly by 0.4 eV for each Pr, 0.25 for Nd and 0.1 for Sm, and too strongly by up to 0.1 for Tb to Er and 0.2 for Tm.", "The steps are smaller in alloys. The energy above competing phases mostly cancels these steps. A frozen 4f shell overstates the lanthanides' contraction. In our r²SCAN tests against measured cells, insulators' volumes were typically 2% too large with Pr or Nd and 1 to 2% too small with Dy to Tm, against 0.5% too large with Y, La or Lu.", "A structure of 1926 has it in P321. This is the accepted one, in P-3m1.", "Our PAW files hold the 4f electrons of Pr in the core, as those of a trivalent ion, so its 4f moments and levels are left out unless a method treats that shell by name."]}, "notes": ["Pr is calculated as trivalent, with its 4f electrons held in the core, so their moment and levels are left out. Its PAW file is pslibrary's, regenerated by Quantum ESPRESSO 7.5's atomic code with an added f projector that was set by agreement with VASP.", "Holding 4f in the core leaves false steps in formation energy. Beyond La's own error against measurement, our sesquioxides in plain r²SCAN are bound too weakly by 0.4 eV for each Pr, 0.25 for Nd and 0.1 for Sm, and too strongly by up to 0.1 for Tb to Er and 0.2 for Tm. Gd's and Lu's, with 4f in the valence, are 0.15 and 0.2 too weak on that scale. The steps are smaller in alloys. The energy above competing phases mostly cancels these steps. A frozen 4f shell overstates the lanthanides' contraction. In our r²SCAN tests against measured cells, insulators' volumes were typically 2% too large with Pr or Nd and 1 to 2% too small with Dy to Tm, against 0.5% too large with Y, La or Lu."], "values": {"volume_Å3_per_atom": 15.84, "density_g_per_cm3": 6.91, "formation_energy_eV_per_atom": -3.592, "band_gap_eV": 4.18, "least_direct_gap_eV": 4.5, "magnetic_order_without_4f_moments": "none"}, "structure": {"cell": {"a": 3.888, "c": 6.05}, "sites": [["Pr", "2d", "1/3", "2/3", 0.2469], ["O", "1a", 0, 0, 0], ["O", "2d", "1/3", "2/3", 0.6458]], "relaxed_in": "r²SCAN+D3", "starting_structure": "a calculated one from the Materials Project", "before_relaxation": {"space_group": "P-3m1", "cell": {"a": 3.889, "c": 6.059}, "sites": [["Pr", "2d", "1/3", "2/3", 0.2472], ["O", "1a", 0, 0, 0], ["O", "2d", "1/3", "2/3", 0.6455]]}}, "notes_on_the_results": {"notes": ["Relaxed Pr₂O₃: space group P-3m1, 5 atoms in the primitive cell, 15.84 Å³ per atom, 6.91 g/cm³", "Neighbours: Pr has 7 O (3 at 2.34, 1 at 2.41 and 3 at 2.70 Å). O1 has 6 Pr at 2.70 Å. O2 has 4 Pr (3 at 2.34 and 1 at 2.41 Å). The shortest Pr–Pr distance is 3.74 Å.", "Formation energy: −3.592 eV per atom, from double hcp Pr (space group P6_3/mmc) and O₂ molecules.", "Magnetism: no moments survive from a start with parallel spins. Pr's 4f moment is left out, since its 4f electrons are held in the core.", "Band gap (r²SCAN+D3): 4.18 eV, indirect, from Γ to K. The least direct gap is 4.50 eV, at K."]}, "run_times": {"this_calculation": ["Our DFT code, r²SCAN+D3 single point, 2 runs (5 atoms): 3 s (576 k-points) and 6 s (144 k-points, spin-polarised) on 4 vCPUs (AMD EPYC).", "Our DFT code, r²SCAN+D3 relaxation (5 atoms, 144 k-points, 6 steps): 9 s on 4 vCPUs (AMD EPYC).", "Our DFT code, r²SCAN+D3 single point with band energies, 2 runs (5 atoms, 144 k-points): 4 s (bands at 100 k-points) and 4 s (bands at 8 k-points) on 4 vCPUs.", "s-dftd3, D3 dispersion energies at several volumes (5 atoms): 1 s on 4 vCPUs (AMD EPYC).", "Together these used 1.8 vCPU-minutes."]}}